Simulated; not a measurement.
{"formula": "Y4Al2O9", "space_group": "P2_1/c", "property": "electronic permittivity and Born charges", "method": {"name": "HSE06 perturbation theory, with the ions held, on the structure from r²SCAN", "program": "dft", "known_error": "In our tests of HSE06 on 19 crystals without moments, the electronic permittivity was typically 2% from the measured one, and at worst 35% too low."}, "notes": ["The indices and the reflectance, at normal incidence, hold well below the gap and above the vibrations, and the polarisability is by Clausius and Mossotti's relation. A single permittivity is a mean over directions, and the single index and the reflectance follow from the mean electronic permittivity. The principal indices are listed lowest first, and the birefringence is their spread.", "Tensors have x along a and y in the plane of a and b, and a Born tensor is that of the atom at its site's listed position, with a row for each direction of the field. An element's sites are numbered in the structure's order.", "The structure's stability wasn't tested in HSE06.", "The remaining notes are on the crystal's structure and ground state.", "The gap in r²SCAN is typically 20 to 30% too narrow, by our tests."], "structure": {"cell": {"a": 7.373, "b": 10.47, "c": 11.136, "beta": 108.53}, "sites": [["Y", "4e", 0.0232, 0.0956, 0.3064], ["Y", "4e", 0.1624, 0.621, 0.5845], ["Y", "4e", 0.3394, 0.1272, 0.9382], ["Y", "4e", 0.476, 0.6098, 0.2146], ["Al", "4e", 0.217, 0.1798, 0.6277], ["Al", "4e", 0.3459, 0.6777, 0.886], ["O", "4e", 0.0738, 0.2349, 0.4807], ["O", "4e", 0.0777, 0.506, 0.3932], ["O", "4e", 0.2115, 0.0171, 0.653], ["O", "4e", 0.2107, 0.7366, 0.2526], ["O", "4e", 0.2309, 0.2387, 0.2687], ["O", "4e", 0.304, 0.5185, 0.8389], ["O", "4e", 0.3628, 0.731, 0.0378], ["O", "4e", 0.4334, 0.2391, 0.6163], ["O", "4e", 0.436, 0.5074, 0.608]], "relaxed_in": "r²SCAN", "starting_structure": "a measured one from the Crystallography Open Database"}, "values": {"electronic_permittivity": 3.27, "refractive_index": 1.81, "principal_refractive_indices": [1.79, 1.811, 1.821], "birefringence": 0.03, "reflectance_below_the_gap": 0.083, "electronic_polarisability_Å3_per_formula_unit": 20.9, "electronic_permittivity_tensor": [[3.31, 0, 0.01], [0, 3.28, 0], [0.01, 0, 3.21]], "born_charges_e": [{"site": "Y1", "mean": 3.72, "tensor": [[4.16, -0.04, -0.01], [-0.04, 3.69, 0.45], [0.01, 0.54, 3.31]]}, {"site": "Y2", "mean": 3.64, "tensor": [[3.99, -0.08, 0.02], [-0.07, 3.7, 0.31], [0.05, 0.36, 3.22]]}, {"site": "Y3", "mean": 3.64, "tensor": [[3.73, -0.07, 0.06], [-0.07, 3.66, -0.19], [0.04, -0.2, 3.55]]}, {"site": "Y4", "mean": 3.66, "tensor": [[3.71, -0.01, 0.08], [-0.01, 3.7, -0.35], [0.08, -0.39, 3.58]]}, {"site": "Al1", "mean": 2.57, "tensor": [[2.22, 0.14, 0], [0.22, 2.69, -0.25], [0, -0.26, 2.81]]}, {"site": "Al2", "mean": 2.58, "tensor": [[2.21, 0.14, 0.04], [0.22, 2.66, 0.22], [0.02, 0.29, 2.88]]}, {"site": "O1", "mean": -2.16, "tensor": [[-2.06, 0.27, -0.28], [0.22, -2.14, 0.06], [-0.21, 0.03, -2.29]]}, {"site": "O2", "mean": -2.37, "tensor": [[-2.41, 0.02, -0.04], [0, -2.19, 0.18], [-0.08, 0.11, -2.52]]}, {"site": "O3", "mean": -2.15, "tensor": [[-2.3, -0.05, -0.05], [-0.1, -2.51, 0.31], [-0.05, 0.29, -1.64]]}, {"site": "O4", "mean": -2.17, "tensor": [[-2.13, -0.33, -0.24], [-0.25, -2.3, 0.02], [-0.16, 0.06, -2.08]]}, {"site": "O5", "mean": -2.2, "tensor": [[-2.15, -0.27, 0.17], [-0.17, -2.25, -0.19], [0.11, -0.18, -2.2]]}, {"site": "O6", "mean": -2.15, "tensor": [[-2.27, -0.03, 0.01], [-0.08, -2.45, -0.24], [0.02, -0.22, -1.72]]}, {"site": "O7", "mean": -2.19, "tensor": [[-2.03, 0.23, 0.2], [0.17, -2.09, 0.14], [0.13, 0.12, -2.45]]}, {"site": "O8", "mean": -2.02, "tensor": [[-2.2, 0, -0.01], [0, -1.84, 0.12], [0.01, 0.15, -2.02]]}, {"site": "O9", "mean": -2.42, "tensor": [[-2.47, -0.06, 0.04], [-0.03, -2.33, 0.17], [0.05, 0.13, -2.45]]}]}, "measured": ["Measured on Y4Al2O9 (phase not stated): refractive index 1.76 (sputtered film, middle of transparent range).", "Measured on Y4Al2O9 (phase not stated): refractive index 1.76 (sputtered film, visible range)."], "ground_state": {"method": "r²SCAN", "program": "dft", "energy_above_hull_meV_per_atom": 20, "magnetic_order": "none"}, "run_times": {"this_property": ["HSE06 single point (60 atoms, 4 k-points): 37 s on 16 vCPUs (AMD EPYC).", "HSE06 DFPT permittivity and Born charges with their ground state (60 atoms, 4 k-points): 14 min on 32 vCPUs (AMD EPYC).", "Together these used 7.6 vCPU-hours."]}}